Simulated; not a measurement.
{"formula": "Ni2RuPt", "space_group": "I-4m2", "property": "band gap", "method": {"name": "HSE06, without phonons or spin–orbit coupling", "program": "dft", "known_error": "In our tests HSE06 closed several narrow gaps, of up to 0.3 eV, and an optical one of 0.75 eV. A zero can also be false where the real crystal has a lower symmetry."}, "caution": "Some of these results are doubtful; see the notes after them.", "structure": {"cell": {"a": 3.649, "c": 7.519}, "sites": [["Ni", "2a", 0, 0, 0], ["Ni", "2c", 0, 0.5, 0.25], ["Ru", "2b", 0, 0, 0.5], ["Pt", "2d", 0, 0.5, 0.75]], "relaxed_in": "r²SCAN", "starting_structure": "a calculated one from the Alexandria database"}, "values": {"band_gap_eV": 0.0}, "ground_state": {"method": "r²SCAN", "program": "dft", "energy_above_hull_meV_per_atom": 116, "band_gap_eV": 0.0, "band_gap_with_spin_orbit_eV": 0.0, "magnetic_order": "ferromagnetic"}, "notes_on_the_results": {"notes": ["Neither spin has a gap at the Fermi level in HSE06.", "HSE06's result is from a start with a U on the d or f orbitals (but none in the result), which ends 105 meV per atom below the usual start, with no atom moved.", "The moments change markedly in HSE06: one on Ru is 2.03 μB, against 0.49 μB in r²SCAN.", "In a metal a hybrid usually overstates the moments of d electrons, so the larger moment needn't be the right one.", "The remaining notes are on the crystal's structure and ground state.", "DFT often gives a metal weak moments that the real one lacks, so this one's may not be real."]}, "run_times": {"this_property": ["HSE06 single point with band energies, 2 runs (4 atoms, 432 k-points, bands at 7 k-points, spin-polarised): 4.3 to 6.0 min each on 16 vCPUs (AMD EPYC).", "HSE06 single point (4 atoms, 432 k-points, spin-polarised): 3.0 min on 16 vCPUs (AMD EPYC).", "Together these used 3.6 vCPU-hours."]}}